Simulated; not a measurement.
{"formula": "Sr4Bi2O", "space_group": "P2_1/m", "property": "orbital make-up of the electronic states", "method": {"name": "r²SCAN+rVV10, with Löwdin's projections of the states", "program": "our DFT code", "known_error": "In our tests on 61 crystals, our DFT code and VASP agreed within 0.05 eV on a centre and 1 point on a share nine times in ten, but another choice of orbitals often changes a share by 10 to 60% of itself, and typically moves a centre by 0.1 eV, or by 0.3 for an early metal's d and 0.7 for a metal's p."}, "notes": ["Our DFT code projects the states on free atoms' orbitals, made orthogonal by Löwdin's method, and our own script averages over energy, so counts and shares are approximate.", "A shell's centre is the mean energy of the middle 80% of its filled states, over all its element's atoms, and its marks are the means around their 10% and 90% points. Its count includes its share of the bonds, so a formally empty shell has one too.", "What a shell has below the lowest energy that is counted, as in the 2s bands of N, O and F, is left out, so its count can be short.", "Energies are from the valence-band top, and states are counted down to −12 eV, or −17 for Bi 6s. A shell may have gaps between its marks, so its centre is a mean and needn't be a level. Weight in a distant band can pull a mark far out, and the centre too.", "The shares of the highest filled and the lowest empty state are means over any states that are degenerate with them. Those within 0.3 eV can differ, since a flatter band nearby can outweigh that state.", "The empty d shell of Sr is projected on for the shares, and not for the counts.", "The d shell of Sr is wide enough to take in part of the neighbours' states, so its weight in the filled states can be too high.", "These states are calculated without spin–orbit coupling, which would split Bi 6p, and could mix or swap the make-up of the band edges.", "The remaining notes are on the crystal's structure and ground state.", "The ground state's two gaps alone don't show whether spin–orbit coupling has inverted the bands.", "Without spin–orbit coupling, the gap in r²SCAN+rVV10 of a compound of Pb, Bi or Po can be far wider than the real one, as it is in PbTe and Bi₂Te₃.", "With spin–orbit coupling a gap in r²SCAN+rVV10 is usually too narrow, unless the bands are inverted, so it needn't be nearer the real one than the gap without."], "caution": "Some of these results are doubtful; see the notes after them.", "values": {"filled_shells": {"Bi 6s": {"electrons_per_atom": 1.8, "centre_eV": -9.73, "lower_mark_eV": -9.9, "upper_mark_eV": -9.6}, "Bi 6p": {"electrons_per_atom": 4.9, "centre_eV": -1.15, "lower_mark_eV": -2.0, "upper_mark_eV": -0.4}, "O 2p": {"electrons_per_atom": 5.4, "centre_eV": -3.36, "lower_mark_eV": -3.5, "upper_mark_eV": -2.8}}, "shares_within_0.3_eV_of_the_valence_band_top_percent": {"Bi 6p": 74, "Sr 4d": 20, "O 2p": 3, "the rest": 3}, "shares_within_0.3_eV_of_the_conduction_band_bottom_percent": {"Sr 4d": 25, "Bi 6s": 11, "Bi 6p": 11, "O 2p": 1, "the rest": 52}, "shares_of_the_highest_filled_state_percent": {"Bi 6p": 80, "Sr 4d": 12, "O 2p": 5, "the rest": 3}, "shares_of_the_lowest_empty_state_percent": {"Sr 4d": 18, "Bi 6s": 16, "Bi 6p": 2, "O 2p": 1, "the rest": 63}}, "structure": {"cell": {"a": 7, "b": 7.338, "c": 9.875, "beta": 110.8}, "sites": [["Sr", "2e", 0.0744, 0.25, 0.3461], ["Sr", "2e", 0.1292, 0.25, 0.953], ["Sr", "4f", 0.4925, 0.5085, 0.7327], ["Bi", "2e", 0.6936, 0.25, 0.0342], ["Bi", "2e", 0.8046, 0.25, 0.5829], ["O", "2e", 0.2852, 0.25, 0.2097]], "relaxed_in": "r²SCAN+rVV10", "starting_structure": "a calculated one from the Alexandria database"}, "ground_state": {"method": "r²SCAN+rVV10", "program": "our DFT code", "energy_above_hull_meV_per_atom": 85, "magnetic_order": "none"}, "notes_on_the_results": {"notes": ["The rest of the states lies in shells that aren't named, such as most elements' outer s, or in no orbital, as between the atoms. At the conduction-band bottom it is so large that the named shells are a poor description. Most metals' empty p shells aren't projected on, so their neighbours' counts and shares take in part of that weight.", "The remaining notes are on the crystal's structure and ground state.", "The crystal lies 85 meV per atom above another structure of this formula, one from the Materials Project in space group I4mm."]}, "run_times": {"this_property": ["Our DFT code, r²SCAN+rVV10 single point with density of states, 2 runs (14 atoms, 80 k-points, 432-point k-mesh for the density of states): 64 to 67 s each on 16 vCPUs (AMD EPYC).", "Of these, the runs added for the analysis of the shells (methods run: r²SCAN+rVV10) used 17 vCPU-minutes.", "Of these, the runs added for the analysis of the band edges (methods run: r²SCAN+rVV10) used 18 vCPU-minutes.", "A calculation may also rest on runs that weren't added for it."]}}